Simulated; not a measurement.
{"formula": "Y2Mo3O12", "space_group": "Pba2", "property": "point defect", "of": {"defect": "Zr on Y's site", "site": ["Y", "4c", 0.1878, 0.5038, 0.4744]}, "method": {"name": "r²SCAN supercell at one k-point, searched from several starting structures in PBEsol, corrected for its size, and set against HSE06's band edges", "program": "VASP 6.6.1, with our DFT code for the band edges and the permittivity, and pydefect 0.10.1 for the correction"}, "notes": ["Charges from +1 to −1 were calculated, in a supercell of 68 atoms whose images lie 10.3 Å apart. There, at one mean-value k-point, away from Γ, VASP relaxed twelve defect structures with PBEsol, and then, with r²SCAN, the best at each charge that the defect held. A relaxation stops, often at its first step in the second functional, once it is predicted to gain under 4 meV more in the first or 8 meV in the second, and that gain is counted. One that runs out of steps may have up to 50 meV left. The size correction (after Kumagai and Oba) uses a static permittivity of 8.2 to 8.4 by axis. Of two sites it is on the one that is lowest at a charge of +1, by 0.02 eV in PBEsol. Its other charges were started only there, and on another site its levels may differ.", "Only the nearest neighbours are listed, so longer bonds may be left out. In such a compound of Mo, HSE06's gap may be too wide as well as too narrow, and the levels' depths err with it. The edges' error also passes into the formation energies of charged states, and of those with a shallow or localised carrier.", "The remaining notes are on the crystal's structure and ground state.", "A real form can lie above another if it is made at high pressure or temperature. DFT can also misrank two forms, as r²SCAN puts rutile above anatase, and hcp Co above bcc.", "In a wide-gap oxide of Ti, V, Nb, Ta, Mo or W, the gap in r²SCAN is typically 0 to 15% below the measured edge of absorption, by our tests."], "caution": "Some of these results are doubtful; see the notes after them.", "values": {"host_band_gap_eV": 5.03, "stable_charges": [1, 0], "further_charges_may_be_stable": true, "transition_levels": [{"charges": "+1/0", "above_valence_band_eV": 3.72, "below_conduction_band_eV": 1.31, "kind": "electron localised at the defect"}], "formation_energy_with_fermi_level_at_valence_band_top_eV": {"+1": -2.66, "0": 1.06}, "formation_energy_with_fermi_level_in_mid_gap_eV": -0.14, "growth_for_these_energies": {"favours_the_defect": "most", "chemical_potentials_from_elements_at_0_K_eV": {"Zr": -7.11, "Y": -7.38}, "in_equilibrium_with": ["solid Y₂Mo₄O₁₅ from the Materials Project", "solid ZrO₂ from the Materials Project", "solid YMo₁₆O₄₄ (structure by analogy)"]}, "unpaired_electrons": {"+1": 0, "0": 1}, "capture_of_a_carrier": {"charge_before": 0, "captures": "hole", "zero_phonon_line_eV": 3.72, "relaxation_energy_eV": 1.09, "mean_phonon_energy_meV": 84, "huang_rhys_factor": 12.9, "classical_barrier_to_nonradiative_capture_eV": 1.58, "emission_peak_if_radiative_eV": 2.63, "emission_width_at_300_K_eV": 0.74}}, "structure": {"cell": {"a": 10.319, "b": 10.353, "c": 10.601}, "sites": [["Y", "4c", 0.0067, 0.1876, 0], ["Y", "4c", 0.1878, 0.5038, 0.4744], ["Mo", "4c", 0.0026, 0.7937, 0.38], ["Mo", "4c", 0.205, 0.5119, 0.0936], ["Mo", "4c", 0.2422, 0.7563, 0.7368], ["O", "4c", 0.0065, 0.3726, 0.4284], ["O", "4c", 0.0224, 0.1951, 0.2166], ["O", "4c", 0.1188, 0.1168, 0.4566], ["O", "4c", 0.1141, 0.3854, 0.0278], ["O", "4c", 0.122, 0.8291, 0.8306], ["O", "4c", 0.1279, 0.9945, 0.0476], ["O", "4c", 0.1446, 0.1807, 0.837], ["O", "4c", 0.1546, 0.665, 0.0419], ["O", "4c", 0.1589, 0.8475, 0.4185], ["O", "4c", 0.1695, 0.6421, 0.6363], ["O", "4c", 0.1823, 0.3746, 0.6427], ["O", "4c", 0.1921, 0.5105, 0.2583]], "relaxed_in": "r²SCAN", "starting_structure": "a measured one from the Crystallography Open Database"}, "ground_state": {"method": "r²SCAN", "program": "our DFT code", "energy_above_hull_meV_per_atom": 7, "magnetic_order": "none"}, "notes_on_the_results": {"notes": ["Aligned by the mean electrostatic potential, HSE06's valence-band top lies 0.70 eV below r²SCAN's, and its conduction-band bottom 0.36 eV above r²SCAN's, whose gap is 3.97 eV with the supercell's settings. Unless it is said below, a deep level stays put while those edges move, so its depth changes by that edge's shift.", "At the level (+1/0) the electron is localised on a single Mo (one with 4 O neighbours). Its energy is taken from the orbital that it fills, in the distorted cell with that orbital empty, since r²SCAN would spread it out, and moves with the conduction-band bottom from r²SCAN to HSE06. It isn't known whether the defect can turn negative, since no starting structure put a second electron into the first one's distortion.", "At a charge of +1, it has 7 O at 2.07 to 2.31 Å, where Y had 7 O at 2.23 to 2.43 Å. At a charge of 0 the defect has the localised electron. 65% of its orbital is on one Mo, with 14% in all on two O nearby. The Mo's 4 bonds to O, of 1.74 to 1.80 Å, lengthen by between 0.03 and 0.11 Å.", "At a charge of 0 the defect can capture a hole from the valence-band top, which frees 3.72 eV. The atoms then move, by 2.5 amu^½ Å in mass-weighted distance, and give 1.09 eV to phonons, so the emission peaks at 2.63 eV. Of that relaxation, 0.28 eV is the correction for the cell's size, mostly for the ions' polarisation beyond it. The motion and its forces are only those within the cell. By the forces that set off that motion, the phonons' mean energy is 84 meV, and so the Huang–Rhys factor is 13. That makes the band 0.71 eV wide at half its height in the cold, and 0.74 eV at 300 K. The two states' parabolas cross 1.6 eV up, which is the classical barrier to capture without light. Any error in HSE06's gap passes into these energies. Stiff modes rule the phonons' mean energy, so the Huang–Rhys factor is a lower bound. The hole is taken from its band's edge, though by this method it first traps itself in this crystal, by 0.66 eV, which would lower the zero-phonon line by as much. In our tests in GaN, this method's emission peaks were 0.15 to 0.9 eV too low.", "Where Zr has a partly filled d or f shell, its levels are less sure, since r²SCAN misplaces such a shell. At a charge of −1 the extra electrons spread widely from each of the search's usual starting structures that settled in PBEsol, whose conduction band lies too low. So four distorted starting structures were relaxed again at a k-point where that band lies 0.19 eV higher. None gave a settled structure with those electrons localised in the gap. A DX centre isn't ruled out.", "These further numbers aren't settled. A state at a charge of −1 isn't counted, since this method can't put a further, loosely held electron on the same footing as the trapped first one. If it is counted, then by r²SCAN's own states, at +1, 0 and −1, without the trapped one, (0/−1) lies 0.29 eV below the conduction-band bottom. A carrier in a wide orbital is counted from its band edge there, and moves with it from r²SCAN to HSE06. The energy of so spread an electron depends on the cell. At its one k-point, the perfect crystal's lowest empty level lies 0.11 eV above the conduction-band bottom.", "By this method an electron also traps itself in the perfect crystal, by 0.75 eV, so no more than the rest of its depth binds it to the defect.", "O₂ is taken as no richer than at 1000 K and 1 bar, and all else is at 0 K. With the Fermi level less than 2.66 eV above the valence-band top its energy is below zero, so it would form until it had pushed the Fermi level back.", "The remaining notes are on the crystal's structure and ground state.", "The crystal lies 7 meV per atom above another structure of this formula, one built by analogy with a form of Sm₂Mo₃O₁₂, in space group C2/c."], "on_the_method": {"known_error": "Twenty donors' levels were 0.15 eV from measured ones on average, but the seven deeper than 0.1 eV were 0.4 off and the worst 1.4; formation energies were 0.5 eV off for Schottky and Frenkel pairs, nearly all in halides, and a like calculation of neutral oxygen vacancies was 0.8 eV off."}}, "run_times": {"this_property": ["Our DFT code, r²SCAN single point (68 atoms, 3×3×3 k-mesh): 26 s on 16 vCPUs (AMD EPYC).", "Our DFT code, HSE06 single point with band energies (68 atoms, 4 k-points, bands at 2 k-points): 5.6 min on 32 vCPUs (AMD EPYC).", "Our DFT code, r²SCAN single point with band energies (68 atoms, 3×3×3 k-mesh, bands at 4 k-points): 28 s on 16 vCPUs (AMD EPYC).", "Our DFT code, r²SCAN DFPT Γ-point phonons, permittivity and Born charges with their ground state (68 atoms, 3×3×3 k-mesh, further k-points of its own for the field's response): 20 min on 16 vCPUs (AMD EPYC).", "pydefect, finite-size charge corrections, 20 runs: 2 to 3 s each on 4 vCPUs (Intel Xeon), summing to 43 s.", "Its runs, timed or not, include those on the perfect crystal, and any on an element, but not those behind its hull of competing phases."]}}